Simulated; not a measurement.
{"what": "The least recoil energy that knocks TiO off a surface, as in sputtering and in the ion step of plasma atomic layer etching", "surface": "bare TiN(100), then modified (N replaced by 2 O: 4 in the cell, or 5.6 per nm²)", "kick": "It's given to the group TiO, led by its Ti, with ligands that it shared with its neighbours, along the outward normal. All its atoms get the same velocity, whereas a real collision usually hits one. Of a recoil of the Ti alone, only 75% would be the motion of the group as a whole, so its threshold could be quite different.", "series": "Other records change the material, its ending, the modifier, its coverage, the kicked atoms or the angle.", "method": "Born–Oppenheimer molecular dynamics in plane-wave PAW DFT, with r²SCAN in VASP, a cutoff of 400 eV and no dipole correction. It has a shifted 2×2 mesh, Gaussian smearing of 0.2 eV, whose free energy it follows, and the PAW files N, O and Ti_pv.", "search": "The kicked atoms are given one common velocity, and the rest start still, at 0 K. Velocity Verlet moves them on VASP's forces, with no thermostat and a time step that keeps each move under about 0.1 Å. As bonds stretch, the electrons are solved again from spin-polarised starts, and a lower state is taken. A trial near the threshold then goes back to about where that state became the lower. The energy that it still gains is added to the outward motion of the kicked atoms and their ligands. A trial ends once the leading atom has turned back, or has come clear, with whatever it carries, by 2.5 Å more than the covalent radii's sum and at least 4 Å, or by 0.8 Å less once it's over the whole slab and pulled by under 0.2 eV/Å. One that does neither in 1.6 ps or 700 steps, or that nears the slab's next image, counts as not leaving. One that is clear counts as leaving if it has energy to spare. That is its kinetic energy along the normal, less the binding that remains and the numerical drift of the total energy, of which a hot molecule, or one with atoms that weren't kicked, is charged only its rise's share. The binding comes from the slab and the fragment calculated apart, each neutral and as it stands. Kicks are tried until one that takes it off and one that doesn't lie within 6%. That assumes that a stronger kick never does less, which can fail where the atom runs into others or can take them with it. Where that seemed likely, a weaker kick was tried too.", "limits": "This is one site and one direction, and counts only the first flight. What leaves is taken to be neutral, and the electrons stay in their lowest state that was found. Their total spin is free to change, which a real flight may be too quick for, and would then cost more. There are no vibrations, which would spread the threshold, and no spin–orbit coupling, which would lower it for a heavy open-shell atom. It isn't the ion energy at which sputtering begins, since an ion passes on only part of its energy, and that has to be turned outwards.", "check_against_measurements": "Three thresholds in r²SCAN were checked against electron-beam damage. A threshold's largest part is the energy to free an atom, which was checked by 24 elements' cohesive energies, without zero-point or spin–orbit terms. In r²SCAN those are a mean of 0.36 eV (6%) off, and the differences between elements 0.51 eV (25%), of which 94% have the right sign. The three thresholds meet the marks that were set beforehand, and those differences miss theirs, of 20%. Neither check has a surface of this sort, so it's unchecked.", "slab": "Ti₃₂N₂₈O₈, over 71 Å². The slab was cut from the bulk crystal, with 4 atomic layers. The lowest 2 are held at the bulk's places. The modified layer is the lowest, in r²SCAN+rVV10 in our DFT code, of those that learned potentials proposed after 12,544 trial structures. A plasma leaves a layer that is less ordered, and often thicker. Its lattice is r²SCAN+rVV10's, from our DFT code. Its free atoms were relaxed in r²SCAN in VASP, to a largest force of 0.03 eV/Å.", "threshold_in_r²SCAN": {"eV": 13.6, "between_eV": [13.19, 13.95], "found": "as the middle of those two kicks, to within 2.8%", "the_Ti_leaves_just_above_it_as": "TiO", "ratio_to_the_frozen_removal_energy": 1.47}, "the_kicked_atoms": {"about": "In r²SCAN, before the kick. Bonds are judged by distance, up to 1.25 times the covalent radii's sum, but none is counted between a compound's cations, and only one for an H on a non-metal. Bader's charges scatter by about 0.1 e between like atoms.", "kicked_mass_Da": 63.9, "depth_of_the_Ti_under_the_highest_atom_Å": 1.77, "bonds_to_the_rest_Å": {"Ti–N": [2.0, 2.22, 2.39], "Ti–O": [2.02, 2.02], "O–Ti": [1.95]}, "bonds_within_the_group_Å": {"Ti–O": [1.77]}, "in_the_way": "Going straight, a kicked Ti would pass 2.24 Å from Ti 53. They're 2.85 Å apart at rest, and their covalent radii sum to 3.20. So it probably has to squeeze past, and the threshold may not be a measure of its bonds alone.", "Bader_charges_e": {"the_kicked_Ti": 2.03, "the_whole_group": 0.98, "mean_of_the_atoms_that_hold_it": {"N": -1.69, "O": -1.28, "Ti": 2.13}}}, "frozen_removal_energy": {"about": "The energy to take the kicked atoms far away with every atom frozen, theirs and the slab's, as single points on the r²SCAN structure. The slab and the free atoms are each neutral, and each the lowest that a few starting spins led to. The other methods start from r²SCAN's electronic states, and only rVV10 has long-range dispersion. Nothing relaxes, so it's more than a desorption energy.", "eV": {"r²SCAN": 9.21, "r²SCAN+rVV10": 9.57, "PBEsol": 9.69, "RPBE": 7.62}, "the_methods": "agree that it costs energy", "spread_eV": 2.07, "spread_%_of_r²SCAN's": 22.5, "moments_in_r²SCAN_μB": {"free TiO": 2, "the slab that is left": 0.0}}, "trials_in_r²SCAN": [{"kick_eV": 13.19, "outcome": "the Ti turned back", "after_fs": 246, "steps_calculated": 110, "highest_rise_of_the_group's_centre_Å": 5.84, "drift_of_the_total_energy_%_of_the_kick": -0.2}, {"kick_eV": 13.95, "outcome": "TiO leaves", "after_fs": 161, "steps_calculated": 92, "highest_rise_of_the_group's_centre_Å": 6.04, "kinetic_energy_along_the_normal_eV": 2.25, "binding_that_remains_eV": 0.05, "spare_eV": 2.2, "gained_by_changes_of_spin_state_eV": 0.05, "drift_of_the_total_energy_%_of_the_kick": 0.0}, {"kick_eV": 14.75, "outcome": "TiO leaves", "after_fs": 138, "steps_calculated": 78, "highest_rise_of_the_group's_centre_Å": 5.87, "kinetic_energy_along_the_normal_eV": 3.67, "binding_that_remains_eV": 0.03, "spare_eV": 3.54, "gained_by_changes_of_spin_state_eV": 0.01, "drift_of_the_total_energy_%_of_the_kick": 0.8}, {"kick_eV": 16.49, "outcome": "TiO leaves", "after_fs": 119, "steps_calculated": 75, "highest_rise_of_the_group's_centre_Å": 5.88, "kinetic_energy_along_the_normal_eV": 5.85, "binding_that_remains_eV": 0.01, "spare_eV": 5.91, "gained_by_changes_of_spin_state_eV": 0.02, "drift_of_the_total_energy_%_of_the_kick": -0.5}], "the_slowest_flight_that_left": {"about": "In r²SCAN, after the kick of 13.95 eV. The rise, the kinetic energy and the pull are along the normal, for the centre of mass of the kicked atoms with any ligands that hung on them, less any that have broken away. Their moment is that within the PAW spheres, which hold only part of it.", "columns": ["fs", "rise_Å", "kinetic_energy_eV", "the_cell's_potential_energy_eV", "pull_back_eV_per_Å", "moment_μB"], "rows": [[8.33, 0.53, 12.62, 1.28, 4.35, 0.0], [17.35, 1.06, 10.11, 3.44, 4.96, 0.79], [27.28, 1.57, 7.76, 5.19, 4.06, 1.09], [38.16, 2.07, 6.09, 6.13, 2.63, 1.23], [49.65, 2.54, 5.18, 6.35, 1.5, 1.2], [62.89, 3.05, 4.56, 6.86, 1.05, 1.22], [75.96, 3.52, 4.09, 7.35, 1.02, 1.28], [91.12, 4.03, 3.54, 7.88, 1.03, 1.42], [107.36, 4.55, 3.07, 7.85, 0.86, 1.48], [123.4, 5.02, 2.7, 8.15, 0.79, 1.39], [142.74, 5.55, 2.38, 9.23, 0.39, 1.23], [161.24, 6.04, 2.25, 9.1, 0.19, 1.17]], "hardest_pull_eV_per_Å": 4.96, "at_a_rise_of_Å": 1.06, "as_TiO_comes_clear": {"angle_from_the_normal_deg": 18, "kinetic_energy_of_its_sideways_motion_eV": 0.25, "kinetic_energy_of_its_rotation_and_vibration_eV": 1.11, "kinetic_energy_of_the_slab_eV": 1.24, "largest_move_of_an_atom_of_the_slab_Å": 0.51}}, "tests_of_the_method": {"The frozen removal energy in r²SCAN on a shifted 4×4 mesh": {"eV": 9.32, "difference_eV": 0.11, "difference_%": 1.2}}, "structure": {"about": "In Å, with atoms counted from 0.", "cell": [[8.449, 0.0, 0.0], [0.0, 8.449, 0.0], [0.0, 0.0, 22.4]], "symbols": ["Ti", "Ti", "Ti", "Ti", "Ti", "Ti", "Ti", "Ti", "N", "N", "N", "N", "N", "N", "N", "N", "Ti", "Ti", "Ti", "Ti", "Ti", "Ti", "Ti", "Ti", "N", "N", "N", "N", "N", "N", "N", "N", "Ti", "Ti", "Ti", "Ti", "N", "N", "N", "Ti", "Ti", "Ti", "Ti", "N", "N", "N", "Ti", "Ti", "Ti", "Ti", "N", "N", "N", "Ti", "Ti", "Ti", "Ti", "N", "N", "N", "O", "O", "O", "O", "O", "O", "O", "O"], "positions": [[2.112, 4.224, 2.0], [4.224, 6.336, 2.0], [2.112, 0.0, 2.0], [4.224, 2.112, 2.0], [6.336, 4.224, 2.0], [0.0, 6.336, 2.0], [6.336, 0.0, 2.0], [0.0, 2.112, 2.0], [4.224, 4.224, 2.0], [6.336, 6.336, 2.0], [4.224, 0.0, 2.0], [6.336, 2.112, 2.0], [0.0, 4.224, 2.0], [2.112, 6.336, 2.0], [0.0, 0.0, 2.0], [2.112, 2.112, 2.0], [4.224, 4.224, 4.112], [6.336, 6.336, 4.112], [4.224, 0.0, 4.112], [6.336, 2.112, 4.112], [0.0, 4.224, 4.112], [2.112, 6.336, 4.112], [0.0, 0.0, 4.112], [2.112, 2.112, 4.112], [6.336, 4.224, 4.112], [0.0, 6.336, 4.112], [6.336, 0.0, 4.112], [0.0, 2.112, 4.112], [2.112, 4.224, 4.112], [4.224, 6.336, 4.112], [2.112, 0.0, 4.112], [4.224, 2.112, 4.112], [6.336, 4.343, 6.226], [-0.026, 6.355, 6.248], [6.336, -0.099, 6.19], [0.047, 2.094, 6.242], [2.112, 6.331, 6.265], [-0.005, -0.002, 6.292], [2.112, 2.105, 6.294], [0.016, 4.192, 8.248], [2.112, 6.22, 8.652], [-0.093, 0.071, 8.585], [2.112, 2.185, 8.586], [2.112, -0.021, 8.443], [2.112, 4.236, 8.394], [4.276, 2.134, 8.377], [10.561, -0.024, 6.245], [4.177, 2.094, 6.242], [10.561, -4.208, 6.262], [4.251, -2.094, 6.248], [6.337, 2.124, 6.261], [4.238, -4.226, 6.249], [6.337, -2.108, 6.225], [2.112, 0.012, 10.418], [6.337, 2.146, 8.207], [4.208, -4.257, 8.248], [4.317, 0.071, 8.585], [8.397, 2.134, 8.377], [4.23, -0.002, 6.292], [-0.014, 4.223, 6.249], [0.178, -0.03, 10.335], [2.112, 1.893, 10.381], [2.112, 6.515, 10.394], [-2.112, 0.1, 8.318], [4.047, -0.03, 10.335], [0.134, 6.307, 8.27], [4.09, -2.141, 8.27], [6.337, -4.303, 8.33]], "held_atoms": [0, 1, 2, 3, 4, 5, 6, 7, 8, 9, 10, 11, 12, 13, 14, 15, 16, 17, 18, 19, 20, 21, 22, 23, 24, 25, 26, 27, 28, 29, 30, 31], "kicked_atoms": [40, 62], "direction_of_the_kick": [0, 0, 1], "moves_of_over_0.2_Å_by_the_end_of_the_trial_at_13.95_eV": {"Ti 34": [0.0, 0.15, 0.14], "Ti 40": [0.0, 0.39, 6.82], "Ti 41": [0.17, -0.33, 0.16], "Ti 42": [0.0, -0.1, 0.27], "Ti 53": [0.0, -0.16, 0.43], "Ti 54": [0.0, -0.01, 0.22], "Ti 56": [-0.17, -0.33, 0.16], "O 60": [0.07, -0.29, 0.17], "O 61": [0.0, -0.31, 0.4], "O 62": [0.0, -0.87, 3.72], "O 64": [-0.07, -0.29, 0.17]}}, "run_times": ["r²SCAN relaxation in VASP (68 atoms): 2,049 s on 32 vCPUs (AMD EPYC).", "single point in VASP (r²SCAN), 7 runs (66 to 68 atoms): 180 to 975 s each on 32 vCPUs (AMD EPYC, Intel Xeon).", "single points of a free atom or molecule in VASP, in several spin states (r²SCAN), 4 runs (2 atoms): 167 to 664 s each on 16 vCPUs (AMD EPYC, Intel Xeon).", "a leg of a r²SCAN trajectory in VASP, 15 runs (68 atoms): 2,165 to 10,103 s each on 32 vCPUs (AMD EPYC, Intel Xeon).", "single points in VASP (r²SCAN, r²SCAN+rVV10, PBEsol, RPBE), 2 runs (66 to 68 atoms): 355 to 431 s each on 32 vCPUs (AMD EPYC).", "single points of a free atom or molecule in VASP, in several spin states (r²SCAN, r²SCAN+rVV10, PBEsol, RPBE) (2 atoms): 244 s on 16 vCPUs (AMD EPYC).", "r²SCAN single point in VASP, with Bader's charges by critic2 (68 atoms): 173 s on 32 vCPUs (Intel Xeon)."]}